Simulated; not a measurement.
{"formula": "La2Co12Si7", "space_group": "P-6", "property": "altermagnetism and spin splitting", "method": {"name": "r²SCAN", "program": "dft", "known_error": "Its classing of a given order agreed with a second analysis for all 137 antiferromagnets in our tests, so it is as sure as the calculated order and structure."}, "notes": ["The remaining notes are on the crystal's structure and ground state.", "r²SCAN puts the magnetic metals Cr, Fe and Co too low in energy beside many of their compounds, so one that has been made can seem unstable, most of all where that element is among its competing phases.", "r²SCAN can give a metal moments that are too large, or that the real one lacks, and can choose the wrong order."], "caution": "The crystal's structure or ground state is in some doubt; see the notes after the results.", "values": {"is_altermagnet": false, "largest_spin_moment_within_a_sphere_μB": 1.28}, "structure": {"cell": {"a": 9.156, "c": 3.758}, "sites": [["La", "1a", 0, 0, 0], ["La", "1d", "1/3", "2/3", 0.5], ["Co", "3j", 0.105, 0.3884, 0], ["Co", "3j", 0.3929, 0.1977, 0], ["Co", "3k", 0.0403, 0.7591, 0.5], ["Co", "3k", 0.5652, 0.1301, 0.5], ["Si", "1e", "2/3", "1/3", 0], ["Si", "3j", 0.0503, 0.6162, 0], ["Si", "3k", 0.2772, 0.0379, 0.5]], "relaxed_in": "r²SCAN", "starting_structure": "a calculated one from the Alexandria database"}, "ground_state": {"method": "r²SCAN", "program": "dft", "energy_above_hull_meV_per_atom": 80, "magnetic_order": "antiferromagnetic"}, "notes_on_the_results": {"notes": ["In the calculated order, spins are parallel out to 3.85 Å, and opposed in 2/3 of the Co1–Co1 pairs at 4.08 Å and in none of the Co1–Co3 pairs at 4.17 Å. That leaves out the Co atoms with smaller moments. An element's sites are numbered as they come in the structure. The real crystal's pattern can be another.", "It isn't an altermagnet, since a translation takes one spin's atoms to the other's, which makes the two spins' bands the same at every k-point. None of the orders that were searched is one.", "The remaining notes are on the crystal's structure and ground state.", "In its magnetic order, a distortion shifts atoms by up to 0.02 Å, which is averaged out in the structure that is given."]}}